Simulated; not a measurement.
{"material": "amorphous SiO₂/largely crystalline HfO₂ with an oxide layer of 75% Nb and 25% Ca", "family": "dipole layers between amorphous silica and largely crystalline hafnia", "design": {"dopant": "Ca", "codopant": "Nb", "share": 75}, "added_cations_1e14_per_cm2": {"Ca": 1.81, "Nb": 5.44}, "method": "Learned potentials made this structure. NEP89 quenched the two films, and PET-MAD relaxed them, and then, with every mass set to 25 u, melted the middle of the stack at 5000 K, held it at 3200 K for 4.5 ps, cooled it to 1400 K in 9 ps and then to 100 K, and relaxed it. r²SCAN at 500 eV (PAW, Γ point, dipole correction) then relaxed it for up to 12 steps, towards 0.12 eV/Å. Atoms tagged 0 stayed where the potentials put them, and those tagged 2 moved as one body. The undoped stacks' and crystalline oxides' values were calculated beforehand in the DFT code, with the same PAW files. A threshold shift is the vacuum step of a blank, which is the same stack with a layer of HfO₂, less this stack's.", "check_against_measurements": "This method missed its check: for six elements, differences between mean shifts were 0.32 V off, where 0.25 was allowed and predicting no change gives 0.44. That supports a large change's direction, and not its size. The other quantities are unchecked. No measured shift was compared for Ca. No measured shift was compared for Nb.", "limits": "There is no silicon channel, gate metal or fixed charge, and the layer was put at the interface by hand. The potentials have no explicit long-range electrostatics. PET-MAD's energies favour large dipoles more than r²SCAN's do, so it probably exaggerates differences between layers. The slab's free faces can set its gap. The melt's height is fixed by an assumed volume for each oxide, which the added thickness mostly repeats.", "note": "This is one small glass. Its step scatters from glass to glass by 0.6 to 1.2 V, depending on the layer, so only the mean of many is a prediction. A state's shares are as the DFT code divides it among the atoms, and another division would give other shares.", "zero_of_the_shifts": "The blank only adds HfO₂ to HfO₂, which should shift nothing, yet its vacuum step lies 0.26 ± 0.05 V from that of the stack with no layer, for an unknown cause. So the zero of these shifts is unsure by about that much, and those from the blank were mostly more negative than the measured ones.", "threshold_shift_of_all_cells_V": {"mean": -0.289, "standard_error": 0.073, "cells": 126, "mean_from_the_stack_with_no_layer": -0.029}, "r2SCAN": {"vacuum_step_hafnia_less_silica_eV": -0.398, "slab_gap_eV": 3.128, "highest_filled_state_shares": {"Si": 0.0, "O": 0.92, "Hf": 0.07, "Nb": 0.0, "Ca": 0.01}, "lowest_empty_state_shares": {"Si": 0.0, "O": 0.32, "Hf": 0.02, "Nb": 0.66, "Ca": 0.0}, "threshold_shift_V": -0.975, "largest_force_left_eV_per_angstrom": 0.526, "dopants": {"Ca": {"effective_coordination_number": 5.61, "oxygen_bond_angstrom": 2.389, "share_of_its_oxygens_on_Si": 0.27, "share_of_its_oxygens_on_Hf": 0.55}, "Nb": {"effective_coordination_number": 4.52, "oxygen_bond_angstrom": 1.91, "share_of_its_oxygens_on_Si": 0.04, "share_of_its_oxygens_on_Hf": 0.69}}, "Si_O_Si_bridges": 47, "oxygens_on_one_Si": 2, "O_O_bonds": 0}, "structure_from_the_learned_potentials": {"cell_angstrom": [10.5, 10.5, 29.0], "elements": "Si Si Si O Si O Si O O O O Si Si Si Si O O Si O Si Si O O Si O Si O O Si O O Si O Si O Si Si O Si Si Si O O O O O O O O Si O O O O Si O O O O O O O O O O O O O O O O O O Hf Hf O O O O O O O O O Hf O O O O O O O O Hf O O O Hf O Hf O O Hf O Hf Hf Hf O O O Hf O O Hf Hf O O Hf O O Hf Hf O O O Hf Hf O O Hf Hf O Hf O O O O Hf Hf O O Hf O O O Nb O O O O O O Nb O O O O Nb O Nb Ca O O O Ca O O Nb Nb", "tags": "1011110001110111010111011010011010000100011100000101010010010000010101112111121121112221222121112212112211222222221122221121211112112121121212211111111111111111111111111", "positions_angstrom": [[2.914, 6.486, 11.424], [4.583, 10.281, 5.968], [5.78, 5.873, 10.923], [6.998, 1.175, 11.749], [9.999, 8.84, 11.778], [8.366, 3.798, 9.926], [7.96, 3.932, 8.354], [3.571, 0.845, 5.21], [2.392, 4.998, 7.472], [2.069, 2.29, 11.883], [5.845, 6.75, 9.562], [8.626, 6.265, 11.64], [2.43, 1.911, 5.727], [3.16, 1.18, 11.316], [4.64, 3.203, 10.186], [2.917, 0.892, 9.728], [4.439, 0.126, 7.571], [1.917, 3.753, 11.143], [9.932, 1.533, 7.226], [9.503, 3.588, 11.041], [8.471, 0.896, 11.223], [4.47, 6.207, 11.783], [4.771, 2.489, 8.749], [2.263, 9.256, 12.951], [5.751, 4.295, 10.527], [3.667, 1.329, 8.373], [2.859, 6.637, 9.785], [2.744, 3.464, 5.299], [8.448, 7.494, 6.525], [9.428, 7.434, 12.436], [0.693, 9.514, 12.592], [3.612, 7.319, 6.255], [1.968, 5.197, 11.959], [7.721, 10.218, 5.786], [0.664, 5.128, 5.606], [2.115, 6.365, 8.304], [6.062, 6.389, 7.994], [9.393, 2.15, 11.785], [2.249, 4.91, 5.847], [8.604, 1.15, 8.08], [9.87, 1.815, 5.622], [3.164, 3.894, 10.135], [10.45, 8.471, 10.241], [8.793, 6.514, 10.046], [9.361, 3.34, 5.285], [0.924, 1.578, 5.158], [7.606, 2.42, 7.895], [9.434, 7.773, 7.803], [8.337, 8.736, 5.484], [9.956, 7.299, 9.224], [4.711, 6.505, 7.133], [4.56, 2.049, 11.343], [7.852, 10.403, 7.399], [8.812, 0.854, 9.637], [9.651, 4.77, 6.029], [9.295, 4.494, 7.601], [0.61, 6.264, 8.852], [6.132, 10.405, 5.441], [3.072, 6.178, 5.199], [9.347, 4.856, 12.095], [4.128, 8.732, 5.669], [7.008, 7.414, 7.219], [8.808, 6.131, 5.694], [6.715, 4.896, 7.983], [2.352, 7.602, 7.265], [3.099, 10.236, 11.962], [8.712, 0.802, 5.043], [2.492, 7.72, 12.388], [2.51, 1.845, 7.354], [8.837, 9.935, 11.779], [7.039, 6.173, 11.906], [0.483, 3.715, 10.413], [8.628, 1.701, 23.884], [3.544, 7.001, 19.791], [8.219, 10.355, 19.775], [5.043, 4.589, 16.501], [1.457, 3.018, 19.079], [8.597, 3.452, 21.929], [4.502, 3.388, 18.511], [9.609, 10.145, 18.105], [0.943, 8.687, 23.957], [3.858, 1.934, 15.996], [1.729, 9.053, 17.18], [2.145, 5.493, 19.591], [4.752, 5.189, 22.413], [8.631, 8.694, 23.893], [8.595, 10.44, 21.937], [10.231, 7.044, 18.385], [5.872, 3.443, 22.117], [3.382, 1.694, 23.895], [8.6, 6.951, 21.928], [4.225, 1.64, 20.319], [0.627, 6.946, 22.128], [3.128, 3.636, 19.869], [4.699, 0.799, 13.738], [9.823, 5.136, 20.209], [3.383, 8.684, 23.884], [7.341, 6.942, 23.51], [10.11, 5.118, 16.366], [10.008, 5.198, 22.415], [7.268, 5.171, 20.021], [4.095, 0.339, 18.156], [7.336, 3.447, 23.51], [3.348, 6.923, 21.935], [8.408, 6.945, 19.683], [3.215, 10.293, 19.857], [10.008, 8.692, 22.426], [3.342, 10.446, 21.939], [3.343, 3.434, 21.93], [3.381, 5.18, 23.89], [10.008, 1.695, 22.422], [0.941, 1.695, 23.952], [0.938, 5.195, 23.947], [7.339, 10.444, 23.518], [3.097, 10.482, 16.278], [1.451, 1.167, 16.667], [0.62, 3.445, 22.131], [2.092, 10.441, 23.527], [6.192, 8.69, 23.941], [0.621, 10.442, 22.144], [8.342, 3.385, 19.843], [5.862, 5.057, 18.516], [6.187, 5.194, 23.939], [7.173, 6.548, 17.911], [8.628, 5.202, 23.88], [0.537, 5.056, 18.369], [5.698, 1.687, 18.684], [7.071, 0.358, 18.075], [7.019, 1.7, 20.216], [2.091, 6.937, 23.52], [8.288, 0.02, 16.221], [9.804, 8.764, 20.296], [4.751, 1.694, 22.419], [7.327, 8.588, 19.814], [6.189, 1.7, 23.942], [9.613, 1.65, 20.127], [9.484, 3.289, 14.552], [4.759, 8.688, 22.417], [0.253, 1.594, 18.232], [5.867, 10.444, 22.133], [7.042, 3.323, 18.134], [2.092, 3.441, 23.518], [5.873, 6.939, 22.119], [4.602, 5.228, 20.281], [3.745, 4.777, 14.403], [0.568, 8.82, 18.579], [7.159, 1.192, 14.964], [9.306, 1.795, 16.658], [9.643, 3.55, 18.23], [2.463, 9.706, 14.465], [4.496, 8.747, 20.32], [4.649, 6.798, 18.117], [5.888, 7.758, 16.665], [7.393, 8.704, 16.363], [2.109, 4.597, 17.049], [4.612, 9.022, 16.382], [1.343, 0.203, 19.295], [6.168, 1.664, 13.474], [2.052, 8.375, 19.747], [3.025, 3.596, 15.77], [0.362, 4.996, 14.173], [5.768, 6.88, 14.965], [1.647, 3.246, 14.622], [5.994, 3.571, 13.526], [0.313, 1.315, 14.603], [7.404, 4.672, 15.555], [9.59, 10.077, 14.967], [8.863, 3.701, 16.214], [5.627, 4.992, 14.813]]}, "structure_after_r2SCAN": {"cell_angstrom": [10.5, 10.5, 29.0], "elements": "Si Si Si O Si O Si O O O O Si Si Si Si O O Si O Si Si O O Si O Si O O Si O O Si O Si O Si Si O Si Si Si O O O O O O O O Si O O O O Si O O O O O O O O O O O O O O O O O O Hf Hf O O O O O O O O O Hf O O O O O O O O Hf O O O Hf O Hf O O Hf O Hf Hf Hf O O O Hf O O Hf Hf O O Hf O O Hf Hf O O O Hf Hf O O Hf Hf O Hf O O O O Hf Hf O O Hf O O O Nb O O O O O O Nb O O O O Nb O Nb Ca O O O Ca O O Nb Nb", "tags": "1011110001110111010111011010011010000100011100000101010010010000010101112111121121112221222121112212112211222222221122221121211112112121121212211111111111111111111111111", "positions_angstrom": [[2.898, 6.42, 11.411], [4.583, 10.281, 5.968], [5.76, 5.888, 10.911], [6.862, 0.99, 11.457], [9.986, 8.844, 11.765], [8.323, 3.799, 9.92], [7.96, 3.932, 8.354], [3.571, 0.845, 5.21], [2.392, 4.998, 7.472], [2.023, 2.218, 11.864], [5.823, 6.767, 9.551], [8.608, 6.271, 11.65], [2.43, 1.911, 5.727], [3.145, 1.14, 11.304], [4.592, 3.205, 10.179], [2.918, 0.862, 9.712], [4.439, 0.126, 7.571], [1.858, 3.684, 11.134], [9.932, 1.533, 7.226], [9.408, 3.591, 11.092], [8.425, 0.857, 11.156], [4.453, 6.2, 11.791], [4.771, 2.489, 8.749], [2.264, 9.199, 12.879], [5.682, 4.318, 10.494], [3.667, 1.329, 8.373], [2.868, 6.582, 9.777], [2.744, 3.464, 5.299], [8.448, 7.494, 6.525], [9.393, 7.464, 12.41], [0.716, 9.543, 12.515], [3.612, 7.319, 6.255], [2.006, 5.109, 11.978], [7.721, 10.218, 5.786], [0.664, 5.128, 5.606], [2.115, 6.365, 8.304], [6.062, 6.389, 7.994], [9.188, 2.157, 11.81], [2.249, 4.91, 5.847], [8.604, 1.15, 8.08], [9.87, 1.815, 5.622], [3.084, 3.827, 10.095], [10.439, 8.478, 10.224], [8.785, 6.505, 10.043], [9.361, 3.34, 5.285], [0.924, 1.578, 5.158], [7.606, 2.42, 7.895], [9.434, 7.773, 7.803], [8.337, 8.736, 5.484], [9.944, 7.293, 9.231], [4.711, 6.505, 7.133], [4.518, 2.052, 11.341], [7.852, 10.403, 7.399], [8.897, 0.833, 9.609], [9.651, 4.77, 6.029], [9.295, 4.494, 7.601], [0.61, 6.268, 8.852], [6.132, 10.405, 5.441], [3.072, 6.178, 5.199], [9.245, 4.852, 12.102], [4.128, 8.732, 5.669], [7.008, 7.414, 7.219], [8.808, 6.131, 5.694], [6.715, 4.896, 7.983], [2.352, 7.602, 7.265], [3.13, 10.176, 11.914], [8.712, 0.802, 5.043], [2.434, 7.658, 12.343], [2.51, 1.845, 7.354], [8.834, 9.944, 11.779], [7.009, 6.202, 11.888], [0.402, 3.664, 10.47], [8.512, 1.429, 23.759], [3.47, 6.729, 19.656], [8.09, 10.141, 19.604], [5.324, 4.201, 16.388], [1.286, 2.822, 19.0], [8.482, 3.179, 21.805], [4.205, 3.156, 18.232], [9.536, 9.947, 17.929], [0.828, 8.415, 23.833], [4.4, 1.448, 16.315], [1.671, 8.792, 17.055], [2.067, 5.237, 19.443], [4.636, 4.917, 22.289], [8.516, 8.421, 23.769], [8.479, 10.168, 21.813], [10.136, 6.807, 18.289], [5.756, 3.17, 21.993], [3.266, 1.421, 23.771], [8.485, 6.679, 21.804], [4.071, 1.414, 20.133], [0.512, 6.673, 22.004], [3.004, 3.365, 19.763], [4.68, 0.761, 13.683], [9.742, 4.857, 20.074], [3.268, 8.412, 23.759], [7.226, 6.67, 23.385], [10.254, 4.998, 16.301], [9.892, 4.925, 22.29], [7.205, 4.951, 19.914], [4.071, -0.207, 18.156], [7.221, 3.174, 23.385], [3.233, 6.65, 21.811], [8.35, 6.732, 19.583], [3.065, 9.973, 19.791], [9.892, 8.42, 22.302], [3.227, 10.174, 21.814], [3.228, 3.161, 21.805], [3.266, 4.908, 23.765], [9.893, 1.422, 22.297], [0.825, 1.423, 23.828], [0.823, 4.923, 23.823], [7.224, 10.172, 23.393], [3.201, 10.189, 16.268], [1.63, 0.95, 16.737], [0.504, 3.172, 22.007], [1.977, 10.168, 23.403], [6.077, 8.418, 23.817], [0.505, 10.17, 22.019], [8.201, 3.09, 19.707], [5.812, 4.824, 18.43], [6.071, 4.921, 23.814], [7.132, 6.276, 17.77], [8.513, 4.929, 23.756], [0.426, 4.79, 18.317], [5.516, 1.371, 18.431], [7.037, 0.203, 17.828], [6.884, 1.334, 20.06], [1.976, 6.664, 23.396], [8.304, -0.147, 15.983], [9.695, 8.501, 20.154], [4.636, 1.422, 22.295], [7.224, 8.354, 19.59], [6.074, 1.427, 23.818], [9.502, 1.403, 19.961], [10.191, 3.208, 14.371], [4.644, 8.416, 22.292], [0.191, 1.346, 18.113], [5.751, 10.171, 22.009], [6.8, 3.044, 18.2], [1.976, 3.168, 23.394], [5.758, 6.667, 21.994], [4.506, 4.918, 20.146], [3.838, 4.616, 14.548], [0.47, 8.584, 18.421], [7.306, 1.002, 14.566], [9.449, 1.594, 16.349], [9.481, 3.311, 18.018], [2.467, 9.613, 14.4], [4.384, 8.447, 20.233], [4.595, 6.533, 17.988], [5.965, 7.498, 16.554], [7.395, 8.537, 16.262], [2.142, 4.268, 16.877], [4.602, 8.668, 16.189], [1.205, -0.071, 19.215], [6.151, 1.531, 13.222], [1.961, 8.089, 19.582], [3.484, 3.188, 16.116], [1.413, 4.695, 14.62], [5.97, 6.601, 14.854], [2.393, 2.594, 14.774], [6.031, 3.448, 13.268], [0.584, 0.996, 14.578], [7.593, 4.245, 15.254], [9.697, 9.798, 14.901], [9.175, 3.521, 15.858], [5.732, 4.752, 14.645]]}, "run_times": ["melt and quench of 2 cells with the learned potential PET-MAD, 64 runs (169 atoms): 3,051 to 6,367 s each on 4 vCPUs (AMD EPYC).", "r²SCAN relaxation, 128 runs (169 atoms): 98 to 828 s each on 16 vCPUs (AMD EPYC, Intel Xeon).", "HSE06 single point, 3 runs (169 atoms): 492 to 898 s each on 16 vCPUs (AMD EPYC, Intel Xeon)."]}